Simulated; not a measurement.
{"formula": "Na4RuH6", "space_group": "R-3c", "property": "dielectric response", "method": {"name": "r²SCAN perturbation theory, at 0 K", "program": "dft", "known_error": "In our tests against measurements, in r²SCAN, electronic permittivities under 5, in transition metals' compounds, were typically 10% off (4 crystals), and static ones under 20 were 4% off (85, mostly measured at room temperature)."}, "notes": ["The indices and the reflectance, at normal incidence, hold well below the gap and above the vibrations, and the polarisability is by Clausius and Mossotti's relation. A single permittivity is a mean over directions, and the single index and the reflectance follow from the mean electronic permittivity. The principal indices are listed lowest first, and the birefringence is their spread.", "Tensors have x along a and y in the plane of a and b, and a Born tensor is that of the atom at its site's listed position, with a row for each direction of the field. An element's sites are numbered in the structure's order.", "The listed frequencies are harmonic, at Γ and transverse, with each degenerate set given once. Stability away from Γ wasn't calculated.", "The remaining notes are on the crystal's structure and ground state.", "The gap in r²SCAN is typically 20 to 30% too narrow, by our tests."], "values": {"static_permittivity": 10.1, "electronic_permittivity": 3.48, "ionic_permittivity": 6.63, "refractive_index": 1.87, "principal_refractive_indices": [1.861, 1.861, 1.876], "birefringence": 0.015, "reflectance_below_the_gap": 0.091, "electronic_polarisability_Å3_per_formula_unit": 14.4, "static_permittivity_tensor": [[10.3, 0, 0], [0, 10.3, 0], [0, 0, 9.78]], "electronic_permittivity_tensor": [[3.46, 0, 0], [0, 3.46, 0], [0, 0, 3.52]], "born_charges_e": [{"site": "Na1", "mean": 0.93, "tensor": [[0.79, 0, 0], [0, 0.79, 0], [0, 0, 1.22]]}, {"site": "Na2", "mean": 1.04, "tensor": [[1.02, 0, 0], [0, 1.16, 0.16], [0, 0.14, 0.95]]}, {"site": "Ru", "mean": -1.6, "tensor": [[-1.61, -0.16, 0], [0.16, -1.61, 0], [0, 0, -1.56]]}, {"site": "H", "mean": -0.41, "tensor": [[-0.09, 0.33, -0.25], [0.31, -0.73, 0.56], [-0.24, 0.61, -0.42]]}], "infrared_active_frequencies_cm-1": [103, 122, 123, 154, 176, 199, 234, 297, 729, 743, 750, 819, 824, 841, 1283, 1286, 1349], "permittivity_that_each_adds": [0.28, 1.55, 2.74, 0.33, 0.04, 0.04, 0.68, 0.24, 0.0, 0.0, 0.01, 0.0, 0.02, 0.01, 0.25, 0.29, 0.16], "other_optical_frequencies_cm-1": [80, 102, 122, 126, 153, 176, 206, 211, 221, 282, 488, 505, 572, 575, 734, 813, 821, 839, 859, 861, 1345, 1638, 1659, 1670, 1677], "highest_polar_longitudinal_frequency_cm-1": 1441}, "structure": {"cell": {"a": 9.044, "c": 11.267}, "sites": [["Na", "6a", 0, 0, 0.25], ["Na", "18e", 0.3803, 0, 0.25], ["Ru", "6b", 0, 0, 0], ["H", "36f", 0.0307, 0.1705, 0.4115]], "relaxed_in": "r²SCAN", "starting_structure": "a calculated one from the Materials Project"}, "ground_state": {"method": "r²SCAN", "program": "dft", "energy_above_hull_meV_per_atom": 0, "magnetic_order": "none"}, "notes_on_the_results": {"notes": ["Of the 6.63 that the ions add to the mean permittivity, 2.74 comes from the vibration at 123 cm⁻¹ (kinetic energy 71% Na and 28% Ru), 1.55 from that at 122 cm⁻¹ (71% Na and 29% Ru) and 0.68 from that at 234 cm⁻¹ (84% Na and 16% Ru). The lowest vibration that adds 0.1 or more is at 103 cm⁻¹ (89% Na and 11% Ru), and adds 0.28. The polar vibrations' mean frequency, weighted by what each adds and taken over inverse squares, is 139 cm⁻¹.", "The lowest optical vibration's kinetic energy is 98% Na, and the highest one's 100% H.", "The structure's symmetry forbids piezoelectricity."]}, "run_times": {"this_property": ["r²SCAN DFPT Γ-point phonons, permittivity and Born charges with their ground state (22 atoms, 54 k-points, further k-points of its own for the field's response): 31 s on 16 vCPUs (AMD EPYC)."]}}